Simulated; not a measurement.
{"formula": "C10H8MnN6O4S2", "space_group": "P-1", "property": "electric field gradients and quadrupole couplings", "method": {"name": "r²SCAN+rVV10", "program": "dft", "known_error": "In our tests on 74 crystals, none a known magnet or with a U, 83 quadrupole couplings lay typically 10% from the measured ones, but small ones can be far off, and in four salts with nearly degenerate d orbitals Fe's Mössbauer splittings were mostly 1.6 to 3 times too large."}, "notes": ["The gradients are for atoms at rest. Vzz is the tensor's principal value of largest size. A coupling is the size of eQVzz/h, for the isotope's tabulated quadrupole moment Q (Stone, IAEA, INDC(NDS)-0833, 2021). A site's number counts its element's sites in the structure's order.", "The gradients are those of the magnetic state, whose order, uneven filling of the orbitals or slight distortion can give a site a gradient or an asymmetry that the structure's symmetry forbids. Where it makes a site's atoms differ, the largest is given. An NQR line leaves out the hyperfine field of that order, which would split it.", "Our tests had no ²H, and no ¹⁴N in a molecule. Where water or a CH₃, NH₃ or NH₄ group turns, a measured coupling is an average, and can be far smaller.", "The remaining notes are on the crystal's structure and ground state.", "Without a U, the gap in r²SCAN+rVV10 of a compound with moments on an open d shell can be several times too narrow.", "r²SCAN+rVV10 can choose the wrong magnetic order, or give one to a crystal that really has none."], "values": {"sites": {"Mn": {"Vzz_1e21_V_per_m2": -5.9, "asymmetry": 0.18, "Vzz_axis": "towards a neighbouring N", "isotope": "55Mn", "quadrupole_coupling_size_MHz": 47.1, "highest_NQR_line_MHz": 14.0}, "C1": {"Vzz_1e21_V_per_m2": -3.51, "asymmetry": 0.02}, "C2": {"Vzz_1e21_V_per_m2": -2.96, "asymmetry": 0.19}, "C3": {"Vzz_1e21_V_per_m2": -2.83, "asymmetry": 0.17}, "C4": {"Vzz_1e21_V_per_m2": -3.11, "asymmetry": 0.21}, "C5": {"Vzz_1e21_V_per_m2": -2.96, "asymmetry": 0.2}, "O1": {"Vzz_1e21_V_per_m2": 25.3, "asymmetry": 0.56, "isotope": "17O", "quadrupole_coupling_size_MHz": 15.7, "highest_NQR_line_MHz": 4.46}, "O2": {"Vzz_1e21_V_per_m2": 25.5, "asymmetry": 0.48, "isotope": "17O", "quadrupole_coupling_size_MHz": 15.8, "highest_NQR_line_MHz": 4.55}, "N1": {"Vzz_1e21_V_per_m2": 4.49, "asymmetry": 0.53, "isotope": "14N", "quadrupole_coupling_size_MHz": 2.22, "highest_NQR_line_MHz": 1.96}, "N2": {"Vzz_1e21_V_per_m2": -2.24, "asymmetry": 0.14, "isotope": "14N", "quadrupole_coupling_size_MHz": 1.11, "highest_NQR_line_MHz": 0.867}, "N3": {"Vzz_1e21_V_per_m2": 4.27, "asymmetry": 0.38, "isotope": "14N", "quadrupole_coupling_size_MHz": 2.11, "highest_NQR_line_MHz": 1.78}, "H1": {"Vzz_1e21_V_per_m2": 2.67, "asymmetry": 0.09, "isotope": "2H", "quadrupole_coupling_size_MHz": 0.185, "highest_NQR_line_MHz": 0.143}, "H2": {"Vzz_1e21_V_per_m2": 2.69, "asymmetry": 0.1, "isotope": "2H", "quadrupole_coupling_size_MHz": 0.186, "highest_NQR_line_MHz": 0.144}, "H3": {"Vzz_1e21_V_per_m2": 2.7, "asymmetry": 0.1, "isotope": "2H", "quadrupole_coupling_size_MHz": 0.186, "highest_NQR_line_MHz": 0.144}, "H4": {"Vzz_1e21_V_per_m2": 2.77, "asymmetry": 0.09, "isotope": "2H", "quadrupole_coupling_size_MHz": 0.192, "highest_NQR_line_MHz": 0.148}, "S": {"Vzz_1e21_V_per_m2": 19.7, "asymmetry": 0.05, "isotope": "33S", "quadrupole_coupling_size_MHz": 33.1, "highest_NQR_line_MHz": 16.5}}}, "structure": {"cell": {"a": 6.846, "b": 7.014, "c": 8.114, "alpha": 83.77, "beta": 67.2, "gamma": 75.21}, "sites": [["Mn", "1a", 0, 0, 0], ["C", "2i", 0.1562, 0.304, 0.6821], ["C", "2i", 0.1834, 0.9079, 0.5298], ["C", "2i", 0.1976, 0.0042, 0.3715], ["C", "2i", 0.3528, 0.5405, 0.9197], ["C", "2i", 0.4293, 0.3509, 0.9654], ["O", "2i", 0.0283, 0.177, 0.1865], ["O", "2i", 0.351, 0.8714, 0.9125], ["N", "2i", 0.0144, 0.0947, 0.3412], ["N", "2i", 0.0674, 0.2241, 0.8166], ["N", "2i", 0.4238, 0.6899, 0.9544], ["H", "2i", 0.2355, 0.5807, 0.8557], ["H", "2i", 0.3249, 0.8336, 0.5605], ["H", "2i", 0.3507, 0.0159, 0.266], ["H", "2i", 0.3739, 0.2279, 0.9445], ["S", "2i", 0.2802, 0.4119, 0.5006]], "relaxed_in": "r²SCAN+rVV10", "starting_structure": "a measured one from the Crystallography Open Database"}, "ground_state": {"method": "r²SCAN+rVV10", "program": "dft", "energy_above_hull_meV_per_atom": 455, "magnetic_order": "antiferromagnetic"}, "notes_on_the_results": {"notes": ["By Löwdin's projections, Mn's d orbitals hold 5.18 electrons, and dxy + dx²−y² − (dxz + dyz)/2 − dz² is 0.00, with z along the axis of Vzz. These counts move charge from anions to cations, so they compare only between sites with like neighbours, and to about 0.03 electron. A positive imbalance makes Vzz more positive, but uneven p orbitals, which aren't counted, often outweigh it.", "The remaining notes are on the crystal's structure and ground state.", "Its volume ends 5% smaller than in the measured structure from which it began. The calculation leaves out thermal and zero-point expansion."]}, "run_times": {"this_property": ["r²SCAN+rVV10 single point with electric field gradients (62 atoms, 60 k-points, spin-polarised): 94 s on 16 vCPUs (AMD EPYC).", "r²SCAN+rVV10 single point (62 atoms, 60 k-points, spin-polarised): 2.8 min on 16 vCPUs (AMD EPYC).", "Together these used 69 vCPU-minutes."]}}